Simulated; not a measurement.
{"formula": "Sr5O(AsO4)3", "space_group": "P6_3/m", "property": "magnetic ground state among collinear orders", "method": {"name": "r²SCAN", "program": "dft", "known_error": "On insulators without a U in our tests, it told rightly whether a magnet has a net moment or is an antiferromagnet in 124 of 135, missed measured ordered moments by 0.4 μB on average, and gave an order to 9 of 22 that really have none. Its competing phases and elements may have used any of our builds. Put on one zero, their energies agreed within 0.13 meV per atom in nine of ten, but about one magnetic run in fifty ended in another state."}, "notes": ["The moments are spins alone, and a site's is that within a sphere whose radius is about 0.4 of its atom's shortest bond.", "A label such as O1 counts that element's sites, in the structure's order.", "Where the moments lie on non-metals, the gap in r²SCAN can be far narrower than a hybrid functional's."], "caution": "Some of these results are doubtful; see the notes after them.", "values": {"magnetic_order": "antiferromagnetic", "kind_of_order_is_decided_in_this_method": true, "net_moment_μB_per_formula_unit": 0.0, "site_moments_μB": {"O1": [0.89, -0.89]}, "list_of_orders": [{"order": "the ground state's order (spins opposed in all of the O1–O1 pairs at 3.71 Å and none at 10.06 Å)", "energy_meV_per_magnetic_atom": -5.3}, {"order": "spins opposed in all of the O1–O1 pairs at 3.71 Å and 2/3 at 10.06 Å", "energy_meV_per_magnetic_atom": -5.3}, {"order": "spins opposed in half of the O1–O1 pairs at 3.71 Å and none at 10.06 Å", "energy_meV_per_magnetic_atom": -2.6}, {"order": "spins opposed in half of the O1–O1 pairs at 3.71 Å and 2/3 at 10.06 Å", "energy_meV_per_magnetic_atom": -2.6}, {"order": "parallel spins", "energy_meV_per_magnetic_atom": 0}]}, "structure": {"cell": {"a": 10.063, "c": 7.419}, "sites": [["Sr", "4f", "1/3", "2/3", 0.001], ["Sr", "6h", 0.0101, 0.2562, 0.25], ["As", "6h", 0.4, 0.3672, 0.25], ["O", "2a", 0, 0, 0.25], ["O", "6h", 0.1595, 0.6746, 0.25], ["O", "6h", 0.5327, 0.1272, 0.25], ["O", "12i", 0.0934, 0.3454, 0.5668]], "relaxed_in": "r²SCAN", "starting_structure": "a calculated one from the Alexandria database"}, "ground_state": {"method": "r²SCAN", "program": "dft", "energy_above_hull_meV_per_atom": 21}, "notes_on_the_results": {"notes": ["By their coarse meshes of k-points, the list's energies can be several meV off.", "Spins are opposed in all of the O1–O1 pairs at 3.71 Å. The spins form alternating (001) layers, 3.7 Å apart.", "This is the lowest state found from seven collinear starts. The list's distances and energies, per magnetic atom, are from rougher runs with fewer k-points, on the structure relaxed from parallel spins. With the full k-points, and relaxed only where that promised a gain, this state lies 5.3 meV per magnetic atom below parallel spins. Relaxing this order promised next to no gain, so its structure is the one to which the parallel start relaxed. The list leaves out further states, from 0.0 up. The atoms that count as magnetic here are 8% of the O."]}}